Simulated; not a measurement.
{"formula": "La2Zr2O5S2", "space_group": "I4/mmm", "property": "Seebeck coefficient against doping and temperature", "of": {"carriers": "electrons"}, "method": {"name": "Boltzmann equation at a constant relaxation time, on r²SCAN's bands with spin–orbit coupling", "program": "The DFT code and BoltzTraP2 26.3.1", "known_error": "In our only tests with gaps over 1 eV in r²SCAN, on three oxides and TiCoSb, whose gaps reach 2.2 eV, it fell short of all 14 measured coefficients, typically by a third. Our checks add no k-points between the lines that a note describes, so a value can occasionally be off by several times what they show, above all where many bands cross near an edge, as in a supercell."}, "notes": ["Each mass is that of one parabolic band with as many electrons and the same conductivity or Seebeck coefficient.", "While one sign of carrier conducts, the coefficient depends on how the relaxation time changes with energy, and not on its length. The second set of values has scattering in proportion to the density of states, which in doped crystals missed measurements by more, nearly always falling short, and sometimes had the wrong sign.", "Doping only moves the Fermi level in the static crystal's bands, which is crude at 10²¹ per cm³. Phonon drag and polarons are left out, and whether the crystal can be so doped or so heated isn't calculated.", "The remaining notes are on the crystal's structure and ground state.", "The gap in r²SCAN is typically 20 to 30% too narrow, by our tests."], "caution": "Some of these results are doubtful; see the notes after them.", "structure": {"cell": {"a": 4.043, "c": 24.228}, "sites": [["La", "4e", 0, 0, 0.3293], ["Zr", "4e", 0, 0, 0.0806], ["O", "2a", 0, 0, 0], ["O", "8g", 0, 0.5, 0.1031], ["S", "4e", 0, 0, 0.2044]], "relaxed_in": "r²SCAN", "starting_structure": "a calculated one from the Alexandria database"}, "values": {"net_doping_per_cm3": [1e+18, 1e+19, 1e+20, 1e+21], "seebeck_coefficient_microvolt_per_K": {"300 K": [-489, -291, -100, -37], "600 K": [-554, -356, -162, -66], "900 K": [-604, -406, -215, -89]}, "seebeck_coefficient_with_scattering_by_density_of_states_microvolt_per_K": {"300 K": [-482, -285, -95, -18], "600 K": [-538, -339, -140, -15], "900 K": [-567, -368, -169, -24]}, "seebeck_coefficient_by_axis_microvolt_per_K": {"a": {"300 K": [-489, -291, -100, -37], "600 K": [-554, -356, -162, -66], "900 K": [-604, -406, -215, -89]}, "c": {"300 K": [-402, -203, -17, -63], "600 K": [-459, -260, -62, -207], "900 K": [-514, -317, -135, -344]}}, "conductivity_over_relaxation_time_1e18_per_ohm_m_s": {"300 K": [0.041, 0.41, 3.9, 31], "600 K": [0.039, 0.39, 3.8, 30], "900 K": [0.037, 0.37, 3.6, 29]}, "conductivity_over_relaxation_time_by_axis_1e18_per_ohm_m_s": {"a": {"300 K": [0.061, 0.61, 5.9, 46], "600 K": [0.058, 0.58, 5.7, 45], "900 K": [0.055, 0.55, 5.4, 44]}, "c": {"300 K": [0.00025, 0.0022, 0.0086, 0.0041], "600 K": [0.00012, 0.0011, 0.0062, 0.01], "900 K": [7e-05, 0.00067, 0.0047, 0.024]}}, "fermi_level_above_the_conduction_band_bottom_eV": {"300 K": [-0.09, -0.03, 0.07, 0.38], "600 K": [-0.22, -0.1, 0.05, 0.37], "900 K": [-0.38, -0.19, 0.01, 0.35]}, "conductivity_mass_in_electron_masses": {"300 K": [0.69, 0.7, 0.72, 0.92], "600 K": [0.73, 0.73, 0.75, 0.94], "900 K": [0.77, 0.77, 0.79, 0.97]}, "seebeck_mass_in_electron_masses": {"300 K": [0.96, 0.94, 0.78, 1.2], "600 K": [0.8, 0.79, 0.74, 1.1], "900 K": [0.79, 0.79, 0.78, 1.0]}, "highest_power_factor_over_relaxation_time_1e10_W_per_m_K2_s": {"300 K": 4.8, "600 K": 13, "900 K": 23}, "doping_at_that_power_factor_per_cm3": {"300 K": 4e+19, "600 K": 9e+20, "900 K": 8e+20}, "seebeck_coefficient_at_that_power_factor_microvolt_per_K": {"300 K": -167, "600 K": -69, "900 K": -97}, "with_a_coefficient_of_at_least_100_microvolt_per_K": {"highest_power_factor_over_relaxation_time_1e10_W_per_m_K2_s": {"600 K": 10, "900 K": 23}, "doping_at_that_power_factor_per_cm3": {"600 K": 1e+20, "900 K": 8e+20}, "seebeck_coefficient_at_that_power_factor_microvolt_per_K": {"600 K": -160, "900 K": -100}}, "gap_of_these_bands_eV": 2.6}, "ground_state": {"method": "r²SCAN", "program": "dft", "energy_above_hull_meV_per_atom": 0, "magnetic_order": "none"}, "notes_on_the_results": {"notes": ["The bands have a gap of 2.60 eV, against a gap of 2.65 eV without spin–orbit coupling. r²SCAN puts empty f bands too low and filled ones too high, so these results would be unreliable if the narrow f bands of La lay near a band edge, which this calculation doesn't tell.", "The sums count the calculated bands' states within 1.2 eV of the band edges, with BoltzTraP2's limit on the Fermi function's argument (fd._FD_XMAX) set to 60. For the second set, our script finds the mean squared velocity at each energy in bins of 0.005 meV, on up to eight randomly shifted k-meshes.", "BoltzTraP2 interpolated the bands from 178 k-points that symmetry leaves distinct, and misses further points near the edges by about 1 meV. The crystal's lattice planes lie up to 12.1 Å apart, so each k-point near a band edge was put on a line of 12 across the zone, at right angles to those planes. As a check, the sums were repeated with lines of half as many, and with a Fourier series that is smoother from one line to the next, each time with other random shifts. That changes the given tables of Seebeck coefficients and conductivities by 2% or less, with a coefficient's size taken as at least 86 μV/K and at most 500.", "The values without an axis are for grains of all orientations side by side. It can conduct under 5% as well along c as it does at best, so the coefficient there is of little use.", "The highest power factor is sought among the dopings of 10¹⁷ to 10²¹ per cm³ that give the coefficient the carriers' own sign, and leave the Fermi level within 0.5 eV of the gap. At 600 and 900 K its coefficient is under 100 μV/K in size, so the carriers' own conduction of heat would leave a poor thermoelectric."]}, "run_times": {"this_property": ["r²SCAN+SOC single point with band energies, 3 runs (11 atoms, 49 k-points): from 9 s (bands at 25 k-points) to 18 s (bands at 52 k-points) on 16 vCPUs (Intel Xeon), summing to 44 s.", "r²SCAN+SOC single point with band energies (11 atoms, 49 k-points, bands at 101 k-points): 95 s on 4 vCPUs (Intel Xeon).", "BoltzTraP2, band interpolation and Boltzmann transport, 3 runs (11 atoms, 9 bands): from 20 s (178 irreducible k-points) to 25 s (114 irreducible k-points) on 4 vCPUs (AMD EPYC), summing to 67 s.", "Together these used 23 vCPU-minutes."]}}